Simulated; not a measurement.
{"formula": "HfTaIr2", "space_group": "P4/mmm", "property": "optical response and colour of a metal", "method": {"name": "r²SCAN", "program": "dft", "known_error": "In our tests on 21 metals, its reflectance near 633 nm missed the measured one by 4 percentage points in the median, but by 19 to 28 in copper, TiN and AuAl₂, and in an earlier test by 38 in VN."}, "notes": ["The spectrum is that of independent particles, without local fields or spin–orbit coupling. The free electrons' damping isn't calculated, but taken as 0.1 eV. The transitions between bands are smeared by 0.1 eV, and their lifetimes, which would smooth peaks and dips, are left out.", "A reflectance is a flat surface's at normal incidence, and the colour is that of its mirror reflection in daylight. They and ε are means over polarisations. The film is free-standing and has that mean ε, and the sunlight is AM1.5G. The sphere is far smaller than the wavelength, and a value for a range is a mean over photon energy. The dip is the lowest clear local minimum from 390 to 750 nm, and its place is only rough.", "The lowest plasmon is taken as the first energy at which ε₁ rises through zero with an ε₂ under 2, or under 5 if that zero is sharp. The strongest peak of energy loss can lie far higher. Over 8 eV ε₁ often grazes zero, so the plasmon can be many eV wide, and another zero could have counted. Its energy hasn't been tested against measurement."], "values": {"unscreened_plasma_energy_of_free_electrons_eV": 6.2, "least_unscreened_plasma_energy_over_polarisations_eV": 5.63, "polarisation_of_plasmon_and_onset": "across c", "lowest_plasmon_eV": 14.62, "interband_onset_eV": null, "reflectance_percent": {"450 nm": 55, "550 nm": 47, "633 nm": 43, "650 nm": 43}, "permittivity_at_633_nm": {"ε1": 9.3, "ε2": 16}, "dip_in_reflectance": {"wavelength_nm": 640, "reflectance_percent": 43}, "interband_ε2": {"0.5 eV": 64, "0.75 eV": 27, "1 eV": 11, "1.25 eV": 9.8, "1.5 eV": 12, "2 eV": 16, "3 eV": 21, "5 eV": 14}, "colour_CIELAB": {"L*": 74, "a*": -1, "b*": -7, "C*": 7}, "sunlight_absorbed_by_an_opaque_piece_percent": 42, "daylight_through_a_10_nm_film_percent": 22, "width_of_hyperbolic_range_eV": 0.0, "absorption_of_a_small_sphere_in_water_um2_per_um3": {"400 to 700 nm": 10, "700 to 1350 nm": 7.7}, "mean_interband_ε2_from_800_to_2500_nm": 20}, "structure": {"cell": {"a": 2.969, "c": 7.503}, "sites": [["Hf", "1a", 0, 0, 0], ["Ta", "1b", 0, 0, 0.5], ["Ir", "2h", 0.5, 0.5, 0.2585]], "relaxed_in": "r²SCAN", "starting_structure": "a calculated one from the Alexandria database"}, "ground_state": {"method": "r²SCAN", "program": "dft", "energy_above_hull_meV_per_atom": 90, "magnetic_order": "none"}, "notes_on_the_results": {"notes": ["The free electrons' plasma energy is 6.20 eV (6.5 across c and 5.6 along c). The plasmon is given for light polarised across c, where the crystal conducts best. That polarisation's ε₁ first rises through zero at 1.31 eV, but with an ε₂ of 14 that is too damped to count as a plasmon. The lowest zero that is sharp, or has little loss, is the plasmon at 14.62 eV.", "Up to 8 eV, the mean ε₂ of the transitions between bands has a local peak of 26 at 2.6 eV. For light polarised across c, the ε₂ of the transitions between bands is already over 1 at 0.3 eV, the lowest energy that is looked at, so no onset is given. A clear window, in which it stays under 1 just above the plasmon, is looked for only where the plasmon lies under 5 eV.", "At 633 nm, by axis, ε is 12 + 19i across c and 3.6 + 8.6i along c. Depending on the polarisation, it reflects 48% across c and 34% along c, a contrast of 14 points.", "Between 0.5 and 5 eV, a small sphere of it in water absorbs with its most prominent peak at 1.62 eV, where its cross-section for each volume is 12 μm² per μm³ and ε is −3.8 + 8.1i for the polarisation that absorbs most. By 5 eV that cross-section has risen further, to 38. The sphere's plasmon needs ε₁ near −3.5 and a small ε₂.", "From 3.21 eV to 5.16 eV, ε₁ is negative for one polarisation and positive for another, and that is the widest of several such stretches. But to count as hyperbolic it has to be larger in size than ε₂ in both, and no such range is 0.05 eV wide. Within that stretch it comes nearest at 3.95 eV, where ε is −4.3 + 14i across c and 3.9 + 13i along c."]}, "run_times": {"this_property": ["r²SCAN single point with independent-particle optics (4 atoms, 864 k-points, 432-point k-mesh for the optics, 79 bands, k·p interpolation between the k-points): 53 s on 4 vCPUs (Intel Xeon)."]}}